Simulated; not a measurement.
{"formula": "In2O3", "space_group": "Ia-3", "property": "point defect", "of": {"defect": "interstitial Ta"}, "method": {"name": "DD-RSH-CAM supercell at one k-point, with the atoms relaxed from where r²SCAN left them after a search in PBEsol, and corrected for its size, with r²SCAN's changes of energy in a larger supercell of 160 atoms", "program": "VASP 6.6.1, with our DFT code for the band gap and the permittivities, and pydefect 0.10.1 for the correction", "known_error": "Only four levels of V to Ni in semiconductors were checked, which were 0.5 eV from measured ones on average and up to 1.2; those tests had no larger supercell, no relaxation in the hybrid and no 4d or 5d guest. This method failed a later check on impurities of many sorts, though it would have passed without the cases in Ge. It missed 6 of 24 measured levels, and we allowed at most a fifth. With each missed one put at a band edge, it was off by 19% of the gap on average, and a guess of mid-gap by 28%. That leaves out 82 more, which it hadn't settled or hadn't been run for. Of the 17 in hosts other than Ge it missed 3, and was off by 14%, against that guess's 25%."}, "notes": ["Each charge's spin was chosen at a k-point that splits degenerate levels, and in PBEsol unless another came close there, so a higher one may be the true one. Only its likeliest places were calculated, so a lower one may have been missed. Only the nearest neighbours are listed, so longer bonds may be left out.", "In our tests on nine oxides of Zn, Cd or main-group metals, DD-RSH-CAM's gap was always wider than the measured one, by 0.7 eV on average. So this gap may be too wide, and levels may lie nearer one edge or both than is given.", "Spin–orbit coupling is left out, though it is strong in the 5d shell of Ta, so any level or spin that involves that shell is less sure.", "The remaining notes are on the crystal's structure and ground state.", "The gap of an oxide of Zn, Cd, In or tetravalent Sn in r²SCAN is often half the real one."], "caution": "Some of these results are doubtful; see the notes after them.", "structure": {"cell": {"a": 10.158}, "sites": [["In", "8a", 0, 0, 0], ["In", "24d", 0.2839, 0, 0.25], ["O", "48e", 0.0954, 0.1402, 0.6321]], "relaxed_in": "r²SCAN", "starting_structure": "a measured one from the Crystallography Open Database"}, "values": {"host_band_gap_eV": 3.7, "stable_charges": null, "transition_levels": [{"charges": "+5/+4", "above_valence_band_eV": 2.91, "below_conduction_band_eV": 0.78}, {"charges": "+4/+3", "above_valence_band_eV": null, "below_conduction_band_eV": null}, {"charges": "+3/+2", "above_valence_band_eV": null, "below_conduction_band_eV": null}, {"charges": "+2/+1", "above_valence_band_eV": null, "below_conduction_band_eV": null}, {"charges": "+1/0", "above_valence_band_eV": null, "below_conduction_band_eV": null}], "capture_of_a_carrier": {"charge_before": 4, "captures": "hole", "zero_phonon_line_eV": 2.91, "relaxation_energy_eV": 1.27, "mean_phonon_energy_meV": 55, "huang_rhys_factor": 23.2, "classical_barrier_to_nonradiative_capture_eV": 0.53, "emission_peak_if_radiative_eV": 1.65, "emission_width_at_300_K_eV": 0.7}}, "ground_state": {"method": "r²SCAN", "program": "our DFT code", "energy_above_hull_meV_per_atom": 0, "magnetic_order": "none"}, "notes_on_the_results": {"notes": ["Charges from +5 to +1 were calculated, in a supercell of 80 atoms whose images lie 10.2 Å apart. There, at one mean-value k-point, away from Γ, VASP relaxed 15 defect structures with PBEsol, and then, with r²SCAN, the best at each charge that the defect held. A relaxation stops, often at its first step in the second functional, once it is predicted to gain under 4 meV more in the first or 8 meV in the second, and that gain is counted. One that runs out of steps may have up to 50 meV left. The size correction (after Kumagai and Oba) uses a static permittivity of 10.5.", "VASP then relaxed the perfect cell and six of the defect's structures in DD-RSH-CAM, on the same lattice. The perfect cell's atoms moved by up to 0.02 Å, which gained 0.05 eV, and the defect's structures were given the same moves beforehand. The valence-band top is the perfect cell's highest level, moved by r²SCAN's step from its k-point to the true top. The gap of 3.70 eV is DD-RSH-CAM's by our DFT code on r²SCAN's structure, plus the 0.01 eV by which relaxing widened it at the cell's k-point. DD-RSH-CAM's share of exact exchange falls from 100% at short range to 23% at long range, which is the inverse of the crystal's electronic permittivity, and is half way between at 0.3 Å.", "With r²SCAN, VASP also relaxed the states that are stable or nearly so in a larger supercell, of 160 atoms whose images lie 14.4 Å apart, and corrected them likewise. That changed their energies by −0.45 eV at +5 and −0.37 eV at +4. DD-RSH-CAM wasn't run in that cell, and its energies at those charges are given the same changes.", "As the Fermi level rises through the gap, the defect's charge seems to go from +5 to +4, then +3, then +2, then +1, then 0. (+5/+4) lies 2.91 eV above the valence-band top and 0.78 eV below the conduction-band bottom. (+4/+3) isn't settled: at a charge of +3, a further electron may well be held like the one before it, but this method can't show by how much. (+3/+2) isn't settled: at a charge of +3, a further electron may well be held like the one before it, but this method can't show by how much. (+2/+1) isn't settled: at a charge of +2, a further electron may well be held like the one before it, but this method can't show by how much. (+1/0) isn't settled: at a charge of +1, a further electron may well be held like the one before it, but this method can't show by how much. It isn't known whether the defect can turn negative.", "Counting from the valence-band top, the study from r²SCAN's energies, in HSE06's gap of 2.6 eV, has (+5/+4) at 1.65 eV; (+4/+3) not settled; (+3/+2) not settled; (+2/+1) not settled; (+1/0) not settled. That puts (+5/+4) 0.94 eV below HSE06's conduction-band bottom. That study's energy at a charge of +4 isn't plain r²SCAN's, whose self-interaction tends to spread a carrier. The trapped electron's energy is taken from its orbital, as calculated in the same structure without that carrier. Not all of that study's levels are settled.", "At a charge of +4, with one unpaired electron and 50% of the atoms' spin on one Ta, it has 6 O at 1.96 to 2.18 Å, and one In atom has moved 0.9 Å away from it. At a charge of +5, it has 6 O at 1.93 to 2.07 Å, and one In atom has moved 0.9 Å away from it.", "In DD-RSH-CAM some of the charge is in a band at a charge of +2, so that state is left out.", "The defect's own relaxation in DD-RSH-CAM gained 0.14 eV at +5 and 0.08 eV at +4. With self-interaction taken out, the study in r²SCAN traps an electron 0.94 eV from the conduction-band bottom, at a charge of +4. Methods can differ by half an eV or more on such a carrier, even on one structure.", "At a charge of +4 the defect can capture a hole from the valence-band top, which frees 2.91 eV. The atoms then move, by 2.9 amu^½ Å in mass-weighted distance, and give 1.27 eV to phonons, so the emission peaks at 1.65 eV. Of that relaxation, 0.36 eV is the correction for the cell's size, mostly for the ions' polarisation beyond it. The motion and its forces are only those within the cell. By the forces that set off that motion, the phonons' mean energy is 55 meV, and so the Huang–Rhys factor is 23. That makes the band 0.62 eV wide at half its height in the cold, and 0.70 eV at 300 K. The two states' parabolas cross 0.53 eV up, which is the classical barrier to capture without light. Any error in DD-RSH-CAM's gap passes into these energies. Stiff modes rule the phonons' mean energy, so the Huang–Rhys factor is a lower bound. This isn't the light of a transition within Ta's own d or f shells, which wasn't calculated. This hybrid's light wasn't checked against measurement.", "Where Ta has a partly filled d or f shell, its levels are less sure, since its starting structures and spins come from semilocal functionals, and a hybrid too can misplace such a shell. At a charge of +5 the correction for the cell's size is 4.9 eV. It takes the charge as a point, and hasn't been tested here at so high a charge, so what rests on that state is less sure than usual.", "These further numbers aren't settled. Another state at a charge of +4 isn't counted, since a carrier has a wide orbital, which in so small a cell gains too much by exchange with itself. States at a charge of +3 and +1 aren't counted, since a carrier is held only weakly or loosely, and a distortion that wasn't calculated might trap it. A state at a charge of +2 isn't counted, since some of the charge is in a band. If they are counted, then by DD-RSH-CAM's own states, at +5, +4, +3, +2 and +1, (+5/+4) lies 0.87 eV below the conduction-band bottom, (+4/+3) lies 0.34 eV below the conduction-band bottom, (+3/+2) lies 0.13 eV below the conduction-band bottom, (+2/+1) lies 0.18 eV inside the conduction band and the uncounted state at a charge of +1 misses being stable by 0.18 eV. The energy of so spread an electron depends on the cell. At its one k-point, the perfect crystal's lowest empty level lies 0.98 eV above the conduction-band bottom, and the electron gains up to 0.41 eV by exchange with itself.", "This defect has no settled list of stable charges in HSE06 or DD-RSH-CAM, so the functionals aren't compared on those, or on whether it has donor or acceptor levels. The one level that can be compared is (+5/+4): HSE06 and DD-RSH-CAM put it 74% and 79% of the way up their gaps, and differ by 5% of the gap. Levels that aren't settled in r²SCAN, HSE06 or DD-RSH-CAM are left out of this comparison, and the functionals may differ more on those. These results aren't independent: each hybrid starts from r²SCAN's structures and spins and tries no other charge, and r²SCAN takes HSE06's band edges.", "Across a series of dopants between the atoms in this crystal, r²SCAN and HSE06 agree on the trend of the levels that both give as values. Among 5 dopants, 11 pairs of those levels have the same charges and lie at least 5% of the gap apart in some functional, and both put 11 of these pairs in the same order. That leaves out any level that one of them doesn't settle, on which they may agree less. On whether a dopant can turn positive, negative, both or neither anywhere in the gap, they agree for 7 of the 7 whose stable charges both give. DD-RSH-CAM has too few of those levels to be compared."]}, "run_times": {"this_property": ["Our DFT code, r²SCAN DFPT permittivity and Born charges with their ground state (40 atoms, 3×3×3 k-mesh, further k-points of its own for the field's response): 66 s on 16 vCPUs (AMD EPYC).", "Our DFT code, RPA@r²SCAN dielectric matrix at one q-point with its ground state (40 atoms, 1 k-point, 2,186 empty bands, 100 eV screening cutoff): 75 s on 16 vCPUs (AMD EPYC).", "Our DFT code, DD-RSH-CAM single point (40 atoms, 3×3×3 k-mesh): 2.2 min on 16 vCPUs (AMD EPYC).", "Our DFT code, DD-RSH-CAM's screened stand-in single point with band energies (40 atoms, 3×3×3 k-mesh, bands at 4 k-points): 3.5 min on 32 vCPUs (AMD EPYC).", "Our DFT code, r²SCAN single point (40 atoms, 3×3×3 k-mesh): 7 s on 4 vCPUs (AMD EPYC).", "Our DFT code, HSE06 single point with band energies (40 atoms, 3×3×3 k-mesh, bands at 4 k-points): 1.7 min on 32 vCPUs (AMD EPYC).", "Our DFT code, r²SCAN single point with band energies (40 atoms, 32 k-points, bands at 4 k-points): 18 s on 4 vCPUs (AMD EPYC).", "Our DFT code, r²SCAN DFPT Γ-point phonons, permittivity and Born charges with their ground state (40 atoms, 3×3×3 k-mesh, further k-points of its own for the field's response): 2.6 min on 16 vCPUs (AMD EPYC).", "pydefect, finite-size charge corrections, 34 runs: 2 to 5 s each on 4 vCPUs (AMD EPYC), summing to 84 s.", "Its runs, timed or not, include those on the perfect crystal, and the semilocal search for the defect's structures."]}}